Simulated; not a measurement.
{"formula": "Pd5AlSn", "space_group": "P4/mmm", "property": "electric field gradients and quadrupole couplings", "method": {"name": "r²SCAN", "program": "our DFT code", "known_error": "In our tests on 74 crystals, 83 quadrupole couplings of various elements lay typically 10% from the measured ones, and within 25% four times in five, though small ones can be far off."}, "notes": ["The gradients are for atoms at rest. Vzz is the tensor's principal value of largest size. A coupling is the size of eQVzz/h, for the isotope's tabulated quadrupole moment Q (Stone, IAEA, INDC(NDS)-0833, 2021). A site's number counts its element's sites in the structure's order.", "Spin–orbit coupling is left out, which can move the gradients at and beside Sn. In our tests it moved some heavy elements' by next to nothing, and Bi's in Bi₂Se₃ by over half."], "caution": "Some of these results are doubtful; see the notes after them.", "structure": {"cell": {"a": 3.984, "c": 7.257}, "sites": [["Pd", "1a", 0, 0, 0], ["Pd", "4i", 0, 0.5, 0.2535], ["Al", "1c", 0.5, 0.5, 0], ["Sn", "1b", 0, 0, 0.5]], "relaxed_in": "r²SCAN", "starting_structure": "a guess, made by putting other elements into a known structure and scaling its cell"}, "values": {"sites": {"Pd1": {"Vzz_1e21_V_per_m2": -6.16, "asymmetry": 0.0, "isotope": "105Pd", "quadrupole_coupling_size_MHz": 98.2, "highest_NQR_line_MHz": 29.5}, "Pd2": {"Vzz_1e21_V_per_m2": 5.81, "asymmetry": 0.8, "isotope": "105Pd", "quadrupole_coupling_size_MHz": 92.8, "highest_NQR_line_MHz": 25.3}, "Al": {"Vzz_1e21_V_per_m2": -0.57, "asymmetry": 0.0, "Vzz_axis": "along c", "isotope": "27Al", "quadrupole_coupling_size_MHz": 2.02, "highest_NQR_line_MHz": 0.605}, "Sn": {"Vzz_1e21_V_per_m2": -8.98, "asymmetry": 0.0}}}, "ground_state": {"method": "r²SCAN", "program": "our DFT code", "energy_above_hull_meV_per_atom": 85, "magnetic_order": "none"}, "notes_on_the_results": {"notes": ["By Löwdin's projections, Al's p orbital along the axis of Vzz holds 0.72 electrons, and the two across it 0.66 each on average. These counts move charge from anions to cations, so they compare only between sites with like neighbours, and to about 0.03 electron. In our tests an imbalance of under 0.2 electron followed the gradient poorly.", "The gradient at Pd1 and Pd2 is what is left of large parts that cancel. In our repeats of gradients over 0.3 × 10²¹ V/m² that passed our other checks, our DFT code's and VASP's sizes differed by over a quarter at 3 of 36 sites of Pd and 12 of 55 of Pt.", "At Pd1, Pd2 and Sn, a coarser mesh of k-points may change the gradient by up to a quarter, or by 0.04 × 10²¹ V/m² where it is small.", "Where the asymmetry is near 1, Vzz's sign and axis say little."]}, "run_times": {"this_property": ["Our DFT code, r²SCAN single point with electric field gradients (7 atoms, 3,388 k-points): 12 s on 16 vCPUs (AMD EPYC).", "Our DFT code, r²SCAN single point with electric field gradients (7 atoms, 1,536 k-points): 19 s on 4 vCPUs (AMD EPYC).", "Our DFT code, r²SCAN single point (7 atoms, 810 k-points): 16 s on 4 vCPUs (AMD EPYC).", "Together these used 5.5 vCPU-minutes."]}}